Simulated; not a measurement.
{"formula": "Rb2KScF6", "space_group": "I4/m", "property": "effective masses", "method": {"name": "r²SCAN without spin–orbit coupling or phonons, as the bare bands' conductivity masses, averaged over each edge's carriers at 300 K", "program": "The DFT code and BoltzTraP2 26.3.1", "known_error": "We have no test on bands as narrow as its holes', whose masses depend strongly on the functional, and whose real carriers often hop as small polarons, while in our tests the electrons' masses of 12 semiconductors were 8% off HSE06's."}, "notes": ["A carrier's mass is the harmonic mean over directions.", "The distance to the next band is the least at one k-point, among the states within 0.1 eV of the edge.", "Coordinates of k are in the reciprocal axes of the conventional cell.", "The remaining notes are on the crystal's structure and ground state.", "The gap of a halide in r²SCAN is typically 25 to 35% too narrow, by our tests."], "structure": {"cell": {"a": 6.298, "c": 9.151}, "sites": [["Rb", "4d", 0, 0.5, 0.25], ["K", "2a", 0, 0, 0], ["Sc", "2b", 0, 0, 0.5], ["F", "4e", 0, 0, 0.2789], ["F", "8h", 0.2239, 0.3379, 0]], "relaxed_in": "r²SCAN", "starting_structure": "a measured one from the Crystallography Open Database"}, "values": {"electron_mass_mₑ": 0.54, "electron_masses_by_direction_mₑ": {"in the ab plane": 0.52, "along c": 0.57}, "electron_density_of_states_mass_mₑ": 0.54, "effective_density_of_conduction_states_at_300_K_per_cm3": 9.8e+18, "conduction_bottom_at": "Γ", "distance_to_the_next_conduction_band_eV": 0.31, "hole_mass_mₑ": 25, "hole_masses_by_direction_mₑ": {"in the ab plane": 20, "along c": 43}, "hole_density_of_states_mass_mₑ": 31, "effective_density_of_valence_states_at_300_K_per_cm3": 4.2e+21, "valence_top_at": "zone-boundary point k = (0.5, 0, 0.5)", "distance_to_the_next_valence_band_eV": 0.0}, "ground_state": {"method": "r²SCAN", "program": "dft", "energy_above_hull_meV_per_atom": 0, "magnetic_order": "none"}, "run_times": {"this_property": ["r²SCAN single point with band energies, 2 runs (10 atoms, 4×4×4 k-mesh): 9 s (bands at 48 k-points) and 13 s (bands at 92 k-points) on 4 vCPUs (AMD EPYC).", "r²SCAN single point with band energies, 3 runs (10 atoms, 4×4×4 k-mesh): from 7 s (bands at 320 k-points) to 10 s (bands at 220 k-points) on 16 vCPUs (AMD EPYC), summing to 26 s.", "BoltzTraP2, band interpolation and Boltzmann transport (10 atoms, 13 bands, 320 irreducible k-points): 12 s on 4 vCPUs (AMD EPYC).", "Together these used 9.2 vCPU-minutes."]}}